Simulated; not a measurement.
{"formula": "Cs2RbCu2Br6", "space_group": "C2/m", "property": "magnetic ground state among collinear orders", "method": {"name": "r²SCAN+rVV10", "program": "dft", "known_error": "On oxides and halides that come out as metals without a U in our tests, it told rightly whether a magnet has a net moment or is an antiferromagnet in 25 of 44, and gave moments to 32 of 38 that have no magnetic order. Its competing phases and elements may have used any of our builds. Put on one zero, their energies agreed within 0.13 meV per atom in nine of ten, but about one magnetic run in fifty ended in another state."}, "notes": ["The moments are spins alone, and a site's is that within a sphere whose radius is about 0.4 of its atom's shortest bond.", "A label such as Br2 counts that element's sites, in the structure's order.", "r²SCAN binds monovalent Cu in halides too weakly against divalent Cu and the metal, by 0.3 to 0.5 eV for each Cu atom in our tests against measurement. So it makes the real CuCl, CuBr and CuI unstable, and halides with less Cu too stable.", "Without a U, r²SCAN+rVV10 can turn an insulating oxide or halide with moments into a metal.", "r²SCAN+rVV10 can give a metal moments that are too large, or that the real one lacks, and can choose the wrong order."], "caution": "Some of these results are doubtful; see the notes after them.", "structure": {"cell": {"a": 13.586, "b": 7.503, "c": 8.831, "beta": 115.66}, "sites": [["Cs", "4i", 0.2132, 0, 0.7191], ["Rb", "2a", 0, 0, 0], ["Cu", "4i", 0.4601, 0, 0.3141], ["Br", "4i", 0.2709, 0, 0.1695], ["Br", "8j", 0.0678, 0.2503, 0.3423]], "relaxed_in": "r²SCAN+rVV10", "starting_structure": "a calculated one from the Alexandria database"}, "values": {"magnetic_order": "ferromagnetic", "kind_of_order_is_decided_in_this_method": false, "net_moment_μB_per_formula_unit": 1.0, "magnetisation_T": 0.029, "site_moments_μB": {"Cu": 0.3, "Br2": 0.05}, "spin_polarisation_at_fermi_level_percent": -100, "whole_band_gap_of_the_insulating_spin_eV": 3.51, "list_of_orders": [{"order": "spins opposed in none of the Cu–Cu pairs at 2.98 Å, all at 6.10 Å and none at 7.07 Å", "energy_meV_per_magnetic_atom": 0.0}, {"order": "parallel spins", "energy_meV_per_magnetic_atom": 0}, {"order": "spins opposed in none of the Cu–Cu pairs at 2.98 Å, all at 6.10 Å and all at 7.07 Å", "energy_meV_per_magnetic_atom": 0.1}, {"order": "spins opposed in none of the Cu–Cu pairs at 2.98 Å, none at 6.10 Å and all at 7.07 Å", "energy_meV_per_magnetic_atom": 0.1}, {"order": "spins opposed in all of the Cu–Cu pairs at 2.98 Å, none at 6.10 Å and none at 7.07 Å", "energy_meV_per_magnetic_atom": 1.7}]}, "ground_state": {"method": "r²SCAN+rVV10", "program": "dft", "energy_above_hull_meV_per_atom": 56}, "notes_on_the_results": {"notes": ["By their coarse meshes of k-points, the list's energies can be several meV off.", "The polarisation is averaged over about 0.1 eV, and is negative since it favours the minority spin.", "The crystal's relaxation moved far from the starting structure.", "The magnetic order is undecided, since the lowest states are too close to rank with confidence. One of them has opposed spins and no net moment, and the values are for another.", "This is the lowest state found from 19 collinear starts. The list's distances and energies, per Cu, are from rougher runs with fewer k-points, on the structure relaxed from parallel spins. With the full k-points, and relaxed only where that promised a gain, the best other state lies 0.1 meV per Cu higher. The list leaves out further states, from +2.1 up.", "The ground state's Fermi level lies about 0.3 eV below a gap of about 2.8 eV, with 1 hole between them for every 11 atoms. It is a half-metal, with its gap in the majority spin."]}}